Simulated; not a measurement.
{"formula": "CsBi(CO3)2", "space_group": "C2/c", "property": "electric field gradients and quadrupole couplings", "method": {"name": "r²SCAN", "program": "dft", "known_error": "In our tests on 74 crystals, 83 quadrupole couplings of various elements lay typically 10% from the measured ones, and within 25% four times in five, though small ones can be far off."}, "notes": ["The gradients are for atoms at rest. Vzz is the tensor's principal value of largest size. A coupling is the size of eQVzz/h, for the isotope's tabulated quadrupole moment Q (Stone, IAEA, INDC(NDS)-0833, 2021, and for Bi arXiv:2503.19488). A site's number counts its element's sites in the structure's order. The gradients are calculated with harder PAW data than usual, which can change the gradients at elements other than Bi by about a tenth.", "Spin–orbit coupling is left out, which can move the gradients at and beside Bi. In our tests it moved some heavy elements' by next to nothing, and Bi's in Bi₂Se₃ by over half.", "The remaining notes are on the crystal's structure and ground state.", "With spin–orbit coupling a gap in r²SCAN is usually too narrow, so it needn't be nearer the real one than the gap without."], "caution": "The crystal's structure or ground state is in some doubt; see the notes after the results.", "values": {"sites": {"Cs": {"Vzz_1e21_V_per_m2": -4.5, "asymmetry": 0.21, "isotope": "133Cs", "quadrupole_coupling_size_MHz": 0.373, "highest_NQR_line_MHz": 0.08}, "Bi": {"Vzz_1e21_V_per_m2": 25.3, "asymmetry": 0.17, "Vzz_axis": "at 81° to its shortest bond (to O)", "isotope": "209Bi", "quadrupole_coupling_size_MHz": 258, "highest_NQR_line_MHz": 42.9}, "C": {"Vzz_1e21_V_per_m2": 3.7, "asymmetry": 0.51}, "O1": {"Vzz_1e21_V_per_m2": 11.4, "asymmetry": 0.29, "isotope": "17O", "quadrupole_coupling_size_MHz": 7.09, "highest_NQR_line_MHz": 2.09}, "O2": {"Vzz_1e21_V_per_m2": -13.3, "asymmetry": 0.69, "isotope": "17O", "quadrupole_coupling_size_MHz": 8.24, "highest_NQR_line_MHz": 2.29}, "O3": {"Vzz_1e21_V_per_m2": 10.8, "asymmetry": 0.48, "isotope": "17O", "quadrupole_coupling_size_MHz": 6.71, "highest_NQR_line_MHz": 1.93}}}, "structure": {"cell": {"a": 9.333, "b": 9.734, "c": 7.458, "beta": 111.92}, "sites": [["Cs", "4e", 0, 0.1055, 0.25], ["Bi", "4e", 0, 0.5867, 0.25], ["C", "8f", 0.2145, 0.3853, 0.2504], ["O", "8f", 0.0749, 0.394, 0.1125], ["O", "8f", 0.1918, 0.207, 0.7447], ["O", "8f", 0.2425, 0.4808, 0.3805]], "relaxed_in": "r²SCAN", "starting_structure": "a calculated one from the Alexandria database"}, "ground_state": {"method": "r²SCAN", "program": "dft", "energy_above_hull_meV_per_atom": 12, "magnetic_order": "none"}, "notes_on_the_results": {"notes": ["By Löwdin's projections, Bi's p orbital along the axis of Vzz holds 0.44 electrons, and the two across it 0.49 each on average. These counts move charge from anions to cations, so they compare only between sites with like neighbours, and to about 0.03 electron. In our tests an imbalance of under 0.2 electron followed the gradient poorly.", "The remaining notes are on the crystal's structure and ground state.", "The crystal lies 12 meV per atom above another structure of this formula, one built by analogy with a form of CsGdC₂O₆, in space group P-1.", "Without spin–orbit coupling, a wide gap in r²SCAN of an oxide of Bi is typically within about 10% of the measured edge of absorption."]}, "run_times": {"this_property": ["r²SCAN single point with electric field gradients (20 atoms, 144 k-points, 800 eV cutoff): 47 s on 16 vCPUs (Intel Xeon).", "r²SCAN single point (20 atoms, 144 k-points): 15 s on 16 vCPUs (Intel Xeon).", "Together these used 17 vCPU-minutes."]}}